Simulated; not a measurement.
{"formula": "Rb3HCl2", "space_group": "P-3m1", "property": "Bader charges", "method": {"name": "r²SCAN+rVV10, with Bader's analysis of the density", "program": "our DFT code", "known_error": "In our tests on over 100 crystals, our DFT code's and VASP's mean charges of an element differed by 0.01 e in the median, and by about 0.3 e at most, in perchlorates, where our DFT code's match a calculation with all the electrons."}, "notes": ["A Bader charge is not an oxidation state: in a salt it's usually smaller, and in an alloy it also counts how the atoms share the space.", "Our own script averages the atoms' charges, and gives any maximum of the density on a bond between two like atoms of a non-metal or metalloid to those atoms.", "The remaining notes are on the crystal's structure and ground state.", "The gap in r²SCAN+rVV10 is typically 20 to 30% too narrow, by our tests."], "structure": {"cell": {"a": 4.497, "c": 11.082}, "sites": [["Rb", "1a", 0, 0, 0], ["Rb", "2d", "1/3", "2/3", 0.3531], ["H", "1b", 0, 0, 0.5], ["Cl", "2d", "1/3", "2/3", 0.8235]], "relaxed_in": "r²SCAN+rVV10", "starting_structure": "a calculated one from the Open Quantum Materials Database"}, "values": {"mean_charges_e": {"Rb": 0.83, "H": -0.78, "Cl": -0.85}, "mean_basin_volumes_Å3": {"Rb": 30.1, "H": 23.4, "Cl": 39.3}}, "ground_state": {"method": "r²SCAN+rVV10", "program": "our DFT code", "energy_above_hull_meV_per_atom": 12, "magnetic_order": "none"}, "run_times": {"this_property": ["Our DFT code, r²SCAN+rVV10 single point with Bader charges (6 atoms, 243 k-points): 12 s on 4 vCPUs (Intel Xeon)."]}}